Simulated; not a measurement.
{"formula": "GaMo4Se8", "space_group": "Imm2", "property": "electric field gradients and quadrupole couplings", "method": {"name": "r²SCAN", "program": "dft", "known_error": "In our tests on 74 crystals, none a known magnet or with a U, 83 quadrupole couplings lay typically 10% from the measured ones, but small ones can be far off, and in four salts with nearly degenerate d orbitals Fe's Mössbauer splittings were mostly 1.6 to 3 times too large."}, "notes": ["The gradients are for atoms at rest. Vzz is the tensor's principal value of largest size. A coupling is the size of eQVzz/h, for the isotope's tabulated quadrupole moment Q (Stone, IAEA, INDC(NDS)-0833, 2021). A site's number counts its element's sites in the structure's order.", "The gradients are those of the magnetic state, whose order, uneven filling of the orbitals or slight distortion can give a site a gradient or an asymmetry that the structure's symmetry forbids. Where it makes a site's atoms differ, the largest is given. An NQR line leaves out the hyperfine field of that order, which would split it.", "The remaining notes are on the crystal's structure and ground state.", "r²SCAN can choose the wrong magnetic order, or give one to a crystal that really has none."], "caution": "The crystal's structure or ground state is in some doubt; see the notes after the results.", "values": {"sites": {"Ga": {"Vzz_1e21_V_per_m2": 0.48, "asymmetry": 0.39, "Vzz_axis": "along a", "isotope": "69Ga", "quadrupole_coupling_size_MHz": 1.98, "highest_NQR_line_MHz": 1.01}, "Mo1": {"Vzz_1e21_V_per_m2": -2.26, "asymmetry": 0.4, "isotope": "95Mo", "quadrupole_coupling_size_MHz": 1.2, "highest_NQR_line_MHz": 0.351}, "Mo2": {"Vzz_1e21_V_per_m2": -2.54, "asymmetry": 0.59, "isotope": "95Mo", "quadrupole_coupling_size_MHz": 1.35, "highest_NQR_line_MHz": 0.383}, "Se1": {"Vzz_1e21_V_per_m2": -8.45, "asymmetry": 0.3}, "Se2": {"Vzz_1e21_V_per_m2": 12.1, "asymmetry": 0.04}, "Se3": {"Vzz_1e21_V_per_m2": 12.2, "asymmetry": 0.02}, "Se4": {"Vzz_1e21_V_per_m2": -7.77, "asymmetry": 0.14}}}, "structure": {"cell": {"a": 7.187, "b": 7.306, "c": 10.259}, "sites": [["Ga", "2a", 0, 0, 0], ["Mo", "4c", 0.192, 0, 0.4008], ["Mo", "4d", 0, 0.2016, 0.6029], ["Se", "4c", 0.2682, 0, 0.636], ["Se", "4c", 0.2717, 0, 0.1389], ["Se", "4d", 0, 0.2724, 0.8663], ["Se", "4d", 0, 0.2754, 0.3685]], "relaxed_in": "r²SCAN", "starting_structure": "a measured one from the Crystallography Open Database"}, "ground_state": {"method": "r²SCAN", "program": "dft", "energy_above_hull_meV_per_atom": 15, "magnetic_order": "ferromagnetic", "kind_of_order_is_decided_in_this_method": false}, "notes_on_the_results": {"notes": ["By Löwdin's projections, Ga's p orbital along the axis of Vzz holds 0.58 electrons, and the two across it 0.58 each on average. These counts move charge from anions to cations, so they compare only between sites with like neighbours, and to about 0.03 electron. In our tests an imbalance of under 0.2 electron followed the gradient poorly.", "The remaining notes are on the crystal's structure and ground state.", "The magnetic order is undecided, since the lowest states are too close to rank with confidence.", "The gap depends on the order: in r²SCAN and on the same k-points, another state, with opposed spins and no net moment, has a gap that is 0.07 eV wider.", "In r²SCAN, a gap as narrow as this crystal's is often half the real one, or less."]}, "run_times": {"this_property": ["r²SCAN single point with electric field gradients (13 atoms, 144 k-points, spin-polarised): 46 s on 16 vCPUs (AMD EPYC).", "r²SCAN single point (13 atoms, 144 k-points, spin-polarised): 49 s on 16 vCPUs (AMD EPYC).", "Together these used 25 vCPU-minutes."]}}